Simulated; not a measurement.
{"formula": "CaSe", "space_group": "Fm-3m", "property": "the elastic constants, and the bulk, shear and Young's moduli", "method": {"name": "small strains, starting from the crystal as relaxed in optB86b-vdW", "program": "VASP 6.6.1", "run_in": "optB86b-vdW", "as_run": ["VASP strained the relaxed crystal, in optB86b-vdW."], "in_general": "The cell is strained slightly along each independent direction, its atoms are relaxed, and the elastic constants are read from the stresses, in the ground state's own method and magnetic order. The moduli are Hill's means for a dense polycrystal at 0 K. They say how a perfect crystal gives at first, and nothing of when it yields or breaks. Our DFT code, VASP or ABINIT gives the forces and stresses, and our own scripts fit the constants to them. Outside our DFT code they also relax the atoms, and they correct VASP's stress for its cutoff."}, "notes": ["VASP strained the relaxed crystal, in optB86b-vdW."], "values": {"bulk_modulus_in_GPa": 52, "shear_modulus_in_GPa": 35, "Young's_modulus_in_GPa": 86}, "structure": {"cell": {"a": 5.899}, "sites": [["Ca", "4a", 0, 0, 0], ["Se", "4b", 0.5, 0.5, 0.5]], "relaxed_in": "optB86b-vdW", "starting_structure": "a measured one from the Crystallography Open Database"}, "notes_on_the_results": {"notes": ["Elastic constants in GPa (atoms relaxed under strains of about 1%): C₁₁ = 120, C₁₂ = 17.9, C₄₄ = 27.6.", "A polycrystal, by Hill's mean: bulk modulus 51.9 GPa, shear modulus 35.4 GPa, Young's modulus 86.5 GPa, Poisson's ratio 0.22."]}, "run_times": {"this_calculation": ["The learned potential PET-OMat, finite-difference Hessian to precondition DFT's relaxation, 2 runs (2 atoms): 1 s each on 4 vCPUs (AMD EPYC).", "VASP, optB86b-vdW relaxation in a fixed cell for the elastic constants, 2 runs (2 atoms, 7×7×7 k-mesh, 1 step): 20 to 48 s each on 16 vCPUs.", "Together these used 18 vCPU-minutes."]}}